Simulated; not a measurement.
{"formula": "Sc11Nb3O24", "space_group": "P1", "property": "dielectric response", "method": {"name": "r²SCAN perturbation theory, at 0 K", "program": "dft", "known_error": "In our tests against measurements, in r²SCAN, electronic permittivities under 5, in transition metals' compounds, were typically 10% off (4 crystals), and static ones from 20 to 40 were 16% off (20, mostly measured at room temperature)."}, "notes": ["The indices and the reflectance, at normal incidence, hold well below the gap and above the vibrations, and the polarisability is by Clausius and Mossotti's relation. A single permittivity is a mean over directions, and the single index and the reflectance follow from the mean electronic permittivity. The principal indices are listed lowest first, and the birefringence is their spread.", "Tensors have x along a and y in the plane of a and b, and a Born tensor is that of the atom at its site's listed position, with a row for each direction of the field. An element's sites are numbered in the structure's order.", "The listed frequencies are harmonic, at Γ and transverse, with each degenerate set given once. Stability away from Γ wasn't calculated.", "The static permittivity is for a cell that keeps its shape, so it leaves out any part from a piezoelectric strain.", "The remaining notes are on the crystal's structure and ground state.", "In a wide-gap oxide of Ti, V, Nb, Ta, Mo or W, the gap in r²SCAN is typically 0 to 15% below the measured edge of absorption, by our tests."], "caution": "Some of these results are doubtful; see the notes after them.", "structure": {"cell": {"a": 7.866, "b": 7.887, "c": 7.921, "alpha": 71.33, "beta": 72.25, "gamma": 72.31}, "sites": [["Sc", "1a", 0, 0, 0], ["Sc", "1a", 0.02, 0.7955, 0.6767], ["Sc", "1a", 0.1776, 0.3567, 0.8835], ["Sc", "1a", 0.2123, 0.1602, 0.5556], ["Sc", "1a", 0.3159, 0.971, 0.2177], ["Sc", "1a", 0.4994, 0.4954, 0.4864], ["Sc", "1a", 0.5347, 0.2833, 0.176], ["Sc", "1a", 0.6789, 0.8613, 0.3817], ["Sc", "1a", 0.7099, 0.6495, 0.0634], ["Sc", "1a", 0.8231, 0.4649, 0.7112], ["Sc", "1a", 0.8914, 0.1789, 0.3511], ["Nb", "1a", 0.0995, 0.5815, 0.2858], ["Nb", "1a", 0.3928, 0.6759, 0.8419], ["Nb", "1a", 0.6062, 0.0791, 0.7762], ["O", "1a", 0.0194, 0.2416, 0.7842], ["O", "1a", 0.0208, 0.3498, 0.4033], ["O", "1a", 0.0982, 0.1642, 0.1095], ["O", "1a", 0.1123, 0.9897, 0.4583], ["O", "1a", 0.1904, 0.8041, 0.1544], ["O", "1a", 0.2032, 0.8935, 0.7818], ["O", "1a", 0.2502, 0.5063, 0.0333], ["O", "1a", 0.2794, 0.5882, 0.6887], ["O", "1a", 0.3298, 0.4332, 0.3643], ["O", "1a", 0.3787, 0.2137, 0.6912], ["O", "1a", 0.4371, 0.0641, 0.3713], ["O", "1a", 0.4749, 0.1511, 0.0073], ["O", "1a", 0.52, 0.7443, 0.285], ["O", "1a", 0.5157, 0.8382, 0.8952], ["O", "1a", 0.588, 0.6626, 0.6169], ["O", "1a", 0.6056, 0.4887, 0.9466], ["O", "1a", 0.6918, 0.3027, 0.6441], ["O", "1a", 0.6911, 0.4024, 0.2686], ["O", "1a", 0.742, 0.9841, 0.5552], ["O", "1a", 0.7774, 0.0793, 0.1919], ["O", "1a", 0.8303, 0.9384, 0.8685], ["O", "1a", 0.8809, 0.7072, 0.1903], ["O", "1a", 0.9333, 0.5636, 0.8676], ["O", "1a", 0.9698, 0.6586, 0.5079]], "relaxed_in": "r²SCAN", "starting_structure": "a calculated one from the Materials Project"}, "values": {"static_permittivity": 30.5, "electronic_permittivity": 4.84, "ionic_permittivity": 25.7, "refractive_index": 2.2, "principal_refractive_indices": [2.163, 2.212, 2.226], "birefringence": 0.062, "reflectance_below_the_gap": 0.141, "electronic_polarisability_Å3_per_formula_unit": 57.9, "static_permittivity_tensor": [[31.4, -2.4, -3.9], [-2.4, 29.2, -2.6], [-3.9, -2.6, 31.1]], "electronic_permittivity_tensor": [[4.87, -0.09, -0.09], [-0.09, 4.85, -0.07], [-0.09, -0.07, 4.81]], "born_charges_e": [{"site": "Sc1", "mean": 3.99, "tensor": [[3.77, 0.06, -0.16], [-0.3, 3.97, 0.22], [0.15, 0.05, 4.23]]}, {"site": "Sc2", "mean": 3.93, "tensor": [[3.98, -0.07, -0.37], [0.03, 4.02, -0.34], [0.1, -0.23, 3.79]]}, {"site": "Sc3", "mean": 3.87, "tensor": [[3.93, 0.18, -0.38], [0.21, 4.41, -0.27], [-0.15, -0.35, 3.26]]}, {"site": "Sc4", "mean": 4.0, "tensor": [[3.74, 0.03, 0.21], [-0.27, 3.97, -0.02], [0.11, 0.3, 4.28]]}, {"site": "Sc5", "mean": 3.95, "tensor": [[4.4, -0.02, 0.27], [-0.12, 3.7, 0.35], [-0.16, -0.29, 3.76]]}, {"site": "Sc6", "mean": 3.92, "tensor": [[3.25, 0.25, 0.17], [-0.25, 3.89, 0.09], [0.23, 0.36, 4.62]]}, {"site": "Sc7", "mean": 3.97, "tensor": [[3.52, -0.01, -0.06], [0.3, 4.57, -0.18], [0.34, -0.21, 3.81]]}, {"site": "Sc8", "mean": 4.0, "tensor": [[3.92, 0.07, -0.42], [0.23, 4.26, 0.09], [0.01, -0.31, 3.81]]}, {"site": "Sc9", "mean": 3.98, "tensor": [[3.91, 0.17, 0.18], [-0.08, 3.45, 0.21], [0.1, 0.33, 4.6]]}, {"site": "Sc10", "mean": 3.95, "tensor": [[4.64, -0.25, 0.03], [-0.17, 3.82, 0.35], [-0.34, 0.03, 3.4]]}, {"site": "Sc11", "mean": 3.99, "tensor": [[4.52, -0.14, 0.08], [-0.08, 3.68, 0.15], [-0.2, -0.17, 3.76]]}, {"site": "Nb1", "mean": 6.92, "tensor": [[6.73, -0.98, -0.45], [-0.42, 6.81, -1.16], [-0.68, -0.39, 7.22]]}, {"site": "Nb2", "mean": 6.18, "tensor": [[7.17, -0.19, -0.05], [-0.01, 5.81, 0.17], [-0.35, -0.17, 5.55]]}, {"site": "Nb3", "mean": 7.03, "tensor": [[6.75, -0.53, -0.49], [-0.5, 7.42, -0.73], [-0.52, 0.09, 6.92]]}, {"site": "O1", "mean": -2.64, "tensor": [[-2.46, 0.48, 0.02], [0.35, -2.88, 0.24], [-0.13, 0.23, -2.58]]}, {"site": "O2", "mean": -2.71, "tensor": [[-2.58, -0.83, 0.13], [-0.85, -3.42, 1.03], [0.1, 0.78, -2.13]]}, {"site": "O3", "mean": -2.6, "tensor": [[-2.48, -0.2, 0.27], [0.09, -2.35, 0.34], [0.33, 0.39, -2.99]]}, {"site": "O4", "mean": -2.64, "tensor": [[-2.59, -0.2, 0.23], [0.06, -2.37, 0.38], [0.31, 0.31, -2.95]]}, {"site": "O5", "mean": -2.68, "tensor": [[-2.52, -0.87, 0.29], [-0.76, -3.13, 0.84], [0.25, 0.76, -2.39]]}, {"site": "O6", "mean": -2.63, "tensor": [[-2.62, 1.11, -0.18], [1.0, -3.17, 0.27], [-0.39, 0.32, -2.09]]}, {"site": "O7", "mean": -2.6, "tensor": [[-2.12, -0.45, 0.72], [-0.42, -2.19, -0.14], [0.84, -0.15, -3.5]]}, {"site": "O8", "mean": -2.54, "tensor": [[-2.72, -0.11, -0.14], [-0.21, -2.55, -0.55], [-0.01, -0.35, -2.35]]}, {"site": "O9", "mean": -2.71, "tensor": [[-3.55, 0.87, -0.56], [0.73, -2.43, 0.08], [-0.59, -0.03, -2.15]]}, {"site": "O10", "mean": -2.68, "tensor": [[-3.57, 0.83, -0.61], [0.7, -2.37, 0.06], [-0.64, -0.03, -2.12]]}, {"site": "O11", "mean": -2.6, "tensor": [[-2.62, 0.32, 0.26], [0.25, -2.74, -0.26], [0.38, -0.06, -2.45]]}, {"site": "O12", "mean": -2.72, "tensor": [[-1.96, -0.26, 0.22], [-0.15, -2.46, -1.0], [0.38, -0.89, -3.75]]}, {"site": "O13", "mean": -2.62, "tensor": [[-2.36, 0.32, 0.02], [0.14, -2.89, 0.02], [-0.18, 0.21, -2.6]]}, {"site": "O14", "mean": -2.82, "tensor": [[-3.19, -1.51, -0.04], [-1.45, -3.44, 0.57], [-0.05, 0.51, -1.84]]}, {"site": "O15", "mean": -2.59, "tensor": [[-2.42, 0.12, 0.73], [0.29, -2.03, -0.14], [0.75, -0.19, -3.31]]}, {"site": "O16", "mean": -2.62, "tensor": [[-2.74, 0.29, -0.02], [0.59, -2.46, 0.49], [-0.09, 0.39, -2.66]]}, {"site": "O17", "mean": -2.67, "tensor": [[-2.54, -0.88, 0.28], [-0.85, -3.27, 1.02], [0.1, 0.67, -2.2]]}, {"site": "O18", "mean": -2.61, "tensor": [[-2.4, 0.32, -0.05], [0.24, -2.83, 0.18], [-0.18, 0.15, -2.6]]}, {"site": "O19", "mean": -2.67, "tensor": [[-2.1, -0.13, 0.23], [-0.06, -2.49, -0.84], [0.35, -0.96, -3.43]]}, {"site": "O20", "mean": -2.61, "tensor": [[-2.66, 0.3, 0.43], [0.31, -2.65, -0.32], [0.43, 0.01, -2.5]]}, {"site": "O21", "mean": -2.75, "tensor": [[-3.66, 0.9, -0.61], [0.72, -2.42, -0.03], [-0.69, -0.03, -2.17]]}, {"site": "O22", "mean": -2.69, "tensor": [[-3.77, 0.84, -0.76], [0.6, -2.2, 0], [-0.76, 0.03, -2.12]]}, {"site": "O23", "mean": -2.64, "tensor": [[-2.73, 0.27, 0.28], [0.21, -2.72, -0.27], [0.35, -0.1, -2.46]]}, {"site": "O24", "mean": -2.62, "tensor": [[-1.86, -0.09, 0.31], [-0.09, -2.34, -0.9], [0.46, -1.03, -3.68]]}], "infrared_active_frequencies_cm-1": [66, 74, 81, 120, 132, 138, 142, 146, 152, 157, 162, 166, 172, 178, 187, 187, 192, 195, 199, 203, 205, 213, 216, 219, 231, 234, 236, 241, 245, 248, 254, 259, 261, 264, 267, 274, 283, 289, 292, 293, 305, 308, 310, 320, 323, 330, 332, 335, 339, 346, 350, 351, 355, 357, 363, 369, 371, 376, 379, 381, 383, 387, 388, 395, 399, 403, 404, 409, 413, 419, 423, 427, 434, 437, 444, 445, 450, 454, 458, 459, 470, 471, 473, 487, 498, 511, 524, 532, 544, 552, 555, 557, 566, 567, 577, 581, 586, 591, 604, 621, 624, 642, 646, 674, 689, 698, 713, 720, 753, 788, 807], "permittivity_that_each_adds": [1.36, 0.45, 0.72, 1.27, 0.27, 0.58, 1.58, 1.4, 0.71, 0.26, 0.25, 0.3, 0.18, 0.24, 0.51, 0.56, 0.49, 0.25, 0.52, 0.24, 0.1, 0.03, 0.02, 0.04, 0.07, 0.09, 0.22, 0.18, 0.21, 0.11, 0.44, 0.72, 0.03, 0.57, 0.32, 0.57, 0.25, 0.19, 0.27, 0.19, 0.58, 0.27, 0.11, 0.17, 0.23, 0.05, 0.24, 0.29, 0.35, 0.03, 0.43, 0.87, 0.07, 0.56, 0.13, 0.23, 0.15, 0.17, 0.37, 0.16, 0.47, 0.04, 0.02, 0.26, 0.03, 0.21, 0.09, 0.03, 0.11, 0.12, 0.04, 0.04, 0.05, 0.12, 0.22, 0.36, 0.21, 0.0, 0.03, 0.34, 0.05, 0.02, 0.03, 0.02, 0.01, 0.07, 0.0, 0.07, 0.01, 0.02, 0.0, 0.01, 0.0, 0.01, 0.01, 0.03, 0.01, 0.0, 0.03, 0.09, 0.06, 0.01, 0.09, 0.01, 0.0, 0.0, 0.0, 0.0, 0.0, 0.0, 0.0], "other_optical_frequencies_cm-1": [], "highest_polar_longitudinal_frequency_cm-1": 810}, "ground_state": {"method": "r²SCAN", "program": "dft", "energy_above_hull_meV_per_atom": 8, "magnetic_order": "none"}, "notes_on_the_results": {"notes": ["The k-mesh may be coarse for the vibrations. It wasn't refined further, since a small error in their forces would change the static permittivity by under 4%.", "Of the 25.7 that the ions add to the mean permittivity, 1.58 comes from the vibration at 142 cm⁻¹ (kinetic energy 45% Sc, 33% O and 22% Nb). The lowest vibration that adds 0.1 or more is at 66 cm⁻¹ (41% Sc, 36% O and 23% Nb), and adds 1.36. The polar vibrations' mean frequency, weighted by what each adds and taken over inverse squares, is 155 cm⁻¹.", "The lowest optical vibration's kinetic energy is 41% Sc, 36% O and 23% Nb, and the highest one's 97% O."]}, "run_times": {"this_property": ["r²SCAN DFPT Γ-point phonons, permittivity and Born charges with their ground state (38 atoms, 3×3×3 k-mesh, further k-points of its own for the field's response): 4.9 min on 16 vCPUs (AMD EPYC)."]}}